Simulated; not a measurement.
{"formula": "AgTaO3", "space_group": "Pnma", "property": "Bader charges", "method": {"name": "r²SCAN, with Bader's analysis of the density", "program": "our DFT code", "known_error": "In our tests on over 100 crystals, our DFT code's and VASP's mean charges of an element differed by 0.01 e in the median, and by about 0.3 e at most, in perchlorates, where our DFT code's match a calculation with all the electrons."}, "notes": ["A Bader charge is not an oxidation state: in a salt it's usually smaller, and in an alloy it also counts how the atoms share the space.", "Our own script averages the atoms' charges, and gives any maximum of the density on a bond between two like atoms of a non-metal or metalloid to those atoms.", "The values leave out spin–orbit coupling.", "The remaining notes are on the crystal's structure and ground state.", "r²SCAN puts Cu's and Ag's filled d levels too high, so such a compound's gap is typically 0.8 to 1.5 eV too narrow, and can close."], "structure": {"cell": {"a": 5.585, "b": 7.851, "c": 5.525}, "sites": [["Ag", "4c", 0.0078, 0.25, 0.4983], ["Ta", "4a", 0, 0, 0], ["O", "4c", 0.4925, 0.25, 0.5585], ["O", "8d", 0.2233, 0.5295, 0.7226]], "relaxed_in": "r²SCAN", "starting_structure": "a calculated one from the Open Quantum Materials Database"}, "values": {"mean_charges_e": {"Ag": 0.72, "Ta": 3.06, "O": -1.26}, "mean_basin_volumes_Å3": {"Ag": 16.4, "Ta": 8.8, "O": 11.8}}, "ground_state": {"method": "r²SCAN", "program": "our DFT code", "energy_above_hull_meV_per_atom": 0, "magnetic_order": "none"}, "run_times": {"this_property": ["Our DFT code, r²SCAN single point with Bader charges (20 atoms, 150 k-points): 29 s on 4 vCPUs (AMD EPYC)."]}}